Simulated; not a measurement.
{"formula": "CuHf2F11", "space_group": "C2/c", "property": "magnetic ground state among collinear orders", "method": {"name": "r²SCAN", "program": "dft", "known_error": "On insulators without a U in our tests, it told rightly whether a magnet has a net moment or is an antiferromagnet in 124 of 135, missed measured ordered moments by 0.4 μB on average, and gave an order to 9 of 22 that really have none. Its competing phases and elements may have used any of our builds. Put on one zero, their energies agreed within 0.13 meV per atom in nine of ten, but about one magnetic run in fifty ended in another state."}, "notes": ["The moments are spins alone, and a site's is that within a sphere whose radius is about 0.4 of its atom's shortest bond.", "A label such as F3 counts that element's sites, in the structure's order.", "The values with spin–orbit coupling rest on a further run, with no atom moved and the spins started along c. All the others leave it out."], "caution": "Some of these results are doubtful; see the notes after them.", "values": {"magnetic_order": "ferromagnetic", "kind_of_order_is_decided_in_this_method": false, "net_moment_μB_per_formula_unit": 2.0, "magnetisation_T": 0.13, "site_moments_μB": {"Cu": 1.26, "F3": 0.11, "F4": 0.1, "F5": 0.12}, "with_spin_orbit": {"sizes_of_spin_moments_μB": {"Cu": 1.26}, "net_spin_moment_μB_per_formula_unit": 2.0}, "without_it_on_the_same_k_points": {"sizes_of_spin_moments_μB": {"Cu": 1.26}, "net_spin_moment_μB_per_formula_unit": 2.0}, "list_of_orders": [{"order": "spins opposed in none of the Cu–Cu pairs at 5.06 Å and all at 5.33 Å", "energy_meV_per_magnetic_atom": -0.6}, {"order": "spins opposed in none of the Cu–Cu pairs at 5.06 Å and half at 5.33 Å", "energy_meV_per_magnetic_atom": -0.5}, {"order": "spins opposed in half of the Cu–Cu pairs at 5.06 Å and half at 5.33 Å", "energy_meV_per_magnetic_atom": -0.4}, {"order": "spins opposed in all of the Cu–Cu pairs at 5.06 Å and none at 5.33 Å", "energy_meV_per_magnetic_atom": -0.2}, {"order": "parallel spins", "energy_meV_per_magnetic_atom": 0}]}, "structure": {"cell": {"a": 12.851, "b": 8.015, "c": 9.445, "beta": 131.72}, "sites": [["Cu", "4e", 0, 0.1536, 0.25], ["Hf", "8f", 0.2378, 0.347, 0.1918], ["F", "4c", 0.25, 0.25, 0], ["F", "8f", 0.0541, 0.3821, 0.959], ["F", "8f", 0.0998, 0.1513, 0.5106], ["F", "8f", 0.1116, 0.0228, 0.7816], ["F", "8f", 0.1286, 0.307, 0.287], ["F", "8f", 0.2296, 0.4046, 0.7542]], "relaxed_in": "r²SCAN", "starting_structure": "a calculated one from the Alexandria database"}, "ground_state": {"method": "r²SCAN", "program": "dft", "energy_above_hull_meV_per_atom": 75}, "notes_on_the_results": {"notes": ["By their coarse meshes of k-points, the list's energies can be several meV off.", "The lowest orders that were compared lie within 1 meV per magnetic atom of each other, so in this method the crystal would order only below about 10 K, if at all, unless other pairs of spins couple more strongly.", "The magnetic order is undecided, since the lowest states are too close to rank with confidence. One of them has opposed spins and no net moment, and the values are for another.", "No state is clearly lower than this one, of those found from ten collinear starts. The list's distances and energies, per Cu, are from rougher runs with fewer k-points, on the structure relaxed from parallel spins. With the full k-points, and relaxed only where that promised a gain, the best other state lies 0.6 meV per Cu lower. That is so slight that parallel spins are shown by convention. The gap depends on the order: in r²SCAN and on the same k-points, another state, with opposed spins and no net moment, has a gap that is 0.13 eV wider. The list leaves out further states, from −0.1 up.", "Without a U, the gap in r²SCAN of a compound with moments on an open d shell can be several times too narrow."]}}